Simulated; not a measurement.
{"material": "amorphous Zr₀.₉Dy₀.₁O₁.₉₅ on 4H-SiC", "family": "amorphous insulators on GaN and silicon carbide", "design": {"channel": "4H-SiC", "host": "Zr", "guest": "Dy", "share": 0.1, "nitrogen": 0}, "what": "one periodic stack of amorphous Zr₀.₉Dy₀.₁O₁.₉₅ and 4H-SiC(0001), with two interfaces", "formula": "Dy4Zr31C120H24O80Si120", "method": "Quenched from the melt with the learned potential PET-MAD, and partly relaxed in r²SCAN (our DFT code) with the channel's inner planes held. The barriers use this stack's line-up, HSE06 edges for the channel, and dielectric-dependent PBE0 edges for the vibrating glass. The channel is two mirrored halves, whose backs are capped with hydrogen and face each other across a gap.", "check_against_measurements": {"summary": "Barriers for holes were compared with 18 photoemission values from three groups, mostly of simple oxides on GaN. A change of insulator within one group's values was 0.63 eV off, against 1.03 eV for predicting no change, but among the metal oxides alone it was hardly better than predicting no change. Barriers for electrons failed the same check (1.6 eV off, no better than no change), and oxynitrides, the interface's own dipole and the other properties are unchecked.", "properties": {"barrier for holes": {"bar": "missed, with an error in a change of 0.63 eV, where 0.5 was allowed and predicting no change gives 1.03", "least_change_taken_as_resolved": "0.65 eV"}}, "failed": {"barrier for electrons": "an error in a change of 1.63 eV, against a bar of 0.50 and 1.60 for predicting no change"}}, "known_limit": "Against 12 measured cases on GaN and SiC, ten of this method's conduction edges were within about 0.8 eV, as often high as low. MgO's was about 3 eV too low, and that of an oxide of Al and Ti 1.5 eV too high. So a change in the barrier for electrons between insulators was no better than predicting none. Where our DFT code holds a lanthanide's 4f shell in the core, it uses pslibrary's PAW files with an added f projector. That projector was set by agreement with VASP, so a repeat in VASP isn't wholly independent.", "caveats": ["The learned potential treated Dy as Y. DFT has Dy with its 4f shell in the core, so the edges leave out any 4f levels.", "By our own rule, a cell is partly crystallised if its cations' strongest Bragg peak is over half a perfect crystal's. Glassy ones have 0.15 to 0.4 of it, and some lie between.", "The hybrid's gaps of these glasses can miss those of real films by about 2 eV either way. Silica's is 9.9 eV against a measured 8.9 (Afanas'ev and Stesmans, 2000), and MgO's barriers on GaN are 2.3 eV for holes and 0.1 for electrons, against a measured 1.2 and 2.8 (Supardan and colleagues, 2019)."], "quench_ps": 14.1, "partly_crystallised": false, "strongest_bragg_peak_of_the_cations": 0.284, "barriers_ev": {"electrons": 0.375, "holes": 1.986}, "r2scan_gap_at_one_k_point_ev": 2.494, "largest_force_left_ev_angstrom": 0.064, "structure_from_learned_potential": {"lattice_angstrom": [[9.228, 5.328, 0.0], [-9.228, 5.328, 0.0], [0.0, 0.0, 44.359]], "sites_fractional": [["Si", 0.0013, 0.5012, 0.6173], ["Si", 0.163, 0.8317, 0.6185], ["Si", 0.0024, 0.001, 0.6165], ["Si", 0.1692, 0.3342, 0.6192], ["Si", 0.3345, 0.6704, 0.618], ["Si", 0.3346, 0.1676, 0.6185], ["Si", 0.4987, 0.5013, 0.6185], ["Si", 0.6681, 0.835, 0.6176], ["Si", 0.5011, 0.0029, 0.6199], ["Si", 0.6676, 0.3345, 0.6186], ["Si", 0.8324, 0.6677, 0.6174], ["Si", 0.8379, 0.1693, 0.6183], ["C", 0.1668, 0.668, 0.6038], ["C", 0.3329, 0.9992, 0.605], ["C", 0.1691, 0.1686, 0.6039], ["C", 0.3326, 0.5019, 0.6042], ["C", 0.5009, 0.8367, 0.604], ["C", 0.5015, 0.3345, 0.6043], ["C", 0.6657, 0.667, 0.6037], ["C", 0.8357, 0.0026, 0.6038], ["C", 0.6688, 0.1678, 0.6049], ["C", 0.8333, 0.5001, 0.604], ["C", 0.0001, 0.8339, 0.6031], ["C", 0.0026, 0.3348, 0.604], ["Si", 0.1668, 0.667, 0.5611], ["Si", 0.3332, 0.9996, 0.5617], ["Si", 0.1674, 0.1673, 0.5612], ["Si", 0.3329, 0.5003, 0.5614], ["Si", 0.4999, 0.8341, 0.5614], ["Si", 0.5004, 0.3336, 0.5614], ["Si", 0.6661, 0.6665, 0.5612], ["Si", 0.8336, 0.0006, 0.5611], ["Si", 0.6669, 0.1666, 0.5616], ["Si", 0.8329, 0.4997, 0.5612], ["Si", 0.0002, 0.8335, 0.5608], ["Si", 0.0006, 0.3335, 0.5612], ["C", 0.1667, 0.5, 0.5469], ["C", 0.3333, 0.8333, 0.5469], ["C", 0.1667, 1.0, 0.5469], ["C", 0.3333, 0.3333, 0.5469], ["C", 0.5, 0.6667, 0.5469], ["C", 0.5, 0.1667, 0.5469], ["C", 0.6667, 0.5, 0.5469], ["C", 0.8333, 0.8333, 0.5469], ["C", 0.6667, 1.0, 0.5469], ["C", 0.8333, 0.3333, 0.5469], ["C", 0.0, 0.6667, 0.5469], ["C", 0.0, 0.1667, 0.5469], ["Si", 0.1667, 0.5, 0.5043], ["Si", 0.3333, 0.8333, 0.5043], ["Si", 0.1667, 1.0, 0.5043], ["Si", 0.3333, 0.3333, 0.5043], ["Si", 0.5, 0.6667, 0.5043], ["Si", 0.5, 0.1667, 0.5043], ["Si", 0.6667, 0.5, 0.5043], ["Si", 0.8333, 0.8333, 0.5043], ["Si", 0.6667, 1.0, 0.5043], ["Si", 0.8333, 0.3333, 0.5043], ["Si", 0.0, 0.6667, 0.5043], ["Si", 0.0, 0.1667, 0.5043], ["C", 0.1667, 0.6667, 0.49], ["C", 0.3333, 0.0, 0.49], ["C", 0.1667, 0.1667, 0.49], ["C", 0.3333, 0.5, 0.49], ["C", 0.5, 0.8333, 0.49], ["C", 0.5, 0.3333, 0.49], ["C", 0.6667, 0.6667, 0.49], ["C", 0.8333, 0.0, 0.49], ["C", 0.6667, 0.1667, 0.49], ["C", 0.8333, 0.5, 0.49], ["C", 0.0, 0.8333, 0.49], ["C", 0.0, 0.3333, 0.49], ["Si", 0.1667, 0.6667, 0.4475], ["Si", 0.3333, 0.0, 0.4475], ["Si", 0.1667, 0.1667, 0.4475], ["Si", 0.3333, 0.5, 0.4475], ["Si", 0.5, 0.8333, 0.4475], ["Si", 0.5, 0.3333, 0.4475], ["Si", 0.6667, 0.6667, 0.4475], ["Si", 0.8333, 0.0, 0.4475], ["Si", 0.6667, 0.1667, 0.4475], ["Si", 0.8333, 0.5, 0.4475], ["Si", 0.0, 0.8333, 0.4475], ["Si", 0.0, 0.3333, 0.4475], ["C", 1.0, 0.5, 0.4334], ["C", 0.1667, 0.8333, 0.4334], ["C", 0.0, 0.0, 0.4334], ["C", 0.1667, 0.3333, 0.4334], ["C", 0.3333, 0.6667, 0.4334], ["C", 0.3333, 0.1667, 0.4334], ["C", 0.5, 0.5, 0.4334], ["C", 0.6667, 0.8333, 0.4334], ["C", 0.5, 1.0, 0.4334], ["C", 0.6667, 0.3333, 0.4334], ["C", 0.8333, 0.6667, 0.4334], ["C", 0.8333, 0.1667, 0.4334], ["Si", 1.0, 0.5, 0.3907], ["Si", 0.1667, 0.8333, 0.3907], ["Si", 0.0, 0.0, 0.3907], ["Si", 0.1667, 0.3333, 0.3907], ["Si", 0.3333, 0.6667, 0.3907], ["Si", 0.3333, 0.1667, 0.3907], ["Si", 0.5, 0.5, 0.3907], ["Si", 0.6667, 0.8333, 0.3907], ["Si", 0.5, 1.0, 0.3907], ["Si", 0.6667, 0.3333, 0.3907], ["Si", 0.8333, 0.6667, 0.3907], ["Si", 0.8333, 0.1667, 0.3907], ["C", 0.1667, 0.6667, 0.3765], ["C", 0.3333, 0.0, 0.3765], ["C", 0.1667, 0.1667, 0.3765], ["C", 0.3333, 0.5, 0.3765], ["C", 0.5, 0.8333, 0.3765], ["C", 0.5, 0.3333, 0.3765], ["C", 0.6667, 0.6667, 0.3765], ["C", 0.8333, 0.0, 0.3765], ["C", 0.6667, 0.1667, 0.3765], ["C", 0.8333, 0.5, 0.3765], ["C", 0.0, 0.8333, 0.3765], ["C", 0.0, 0.3333, 0.3765], ["H", 0.1667, 0.6667, 0.3524], ["H", 0.3333, 0.0, 0.3524], ["H", 0.1667, 0.1667, 0.3524], ["H", 0.3333, 0.5, 0.3524], ["H", 0.5, 0.8333, 0.3524], ["H", 0.5, 0.3333, 0.3524], ["H", 0.6667, 0.6667, 0.3524], ["H", 0.8333, 0.0, 0.3524], ["H", 0.6667, 0.1667, 0.3524], ["H", 0.8333, 0.5, 0.3524], ["H", 0.0, 0.8333, 0.3524], ["H", 0.0, 0.3333, 0.3524], ["Si", 0.9997, 0.5051, 0.9982], ["Si", 0.1682, 0.8329, 0.9996], ["Si", 0.0014, 0.9997, 0.0], ["Si", 0.1643, 0.335, 0.0016], ["Si", 0.3313, 0.6659, 0.9985], ["Si", 0.3325, 0.1681, 0.0021], ["Si", 0.4951, 0.4979, 0.9994], ["Si", 0.669, 0.8367, 0.9989], ["Si", 0.5, 0.0033, 0.0005], ["Si", 0.6683, 0.3336, 0.9998], ["Si", 0.8297, 0.6668, 0.9999], ["Si", 0.8346, 0.1635, 1.0], ["C", 0.1668, 0.6668, 0.0136], ["C", 0.3325, 0.0004, 0.0145], ["C", 0.1655, 0.1674, 0.0149], ["C", 0.3325, 0.5018, 0.0144], ["C", 0.4993, 0.8343, 0.0127], ["C", 0.5016, 0.3346, 0.0139], ["C", 0.6629, 0.6666, 0.0135], ["C", 0.8349, 0.9995, 0.0144], ["C", 0.6686, 0.1672, 0.014], ["C", 0.8329, 0.501, 0.0137], ["C", 0.0005, 0.8323, 0.0134], ["C", 0.9967, 0.3355, 0.0133], ["Si", 0.1666, 0.6664, 0.0564], ["Si", 0.333, 0.9996, 0.057], ["Si", 0.1662, 0.1666, 0.0572], ["Si", 0.3336, 0.5009, 0.0567], ["Si", 0.4997, 0.8331, 0.0561], ["Si", 0.5008, 0.3341, 0.0568], ["Si", 0.6657, 0.6666, 0.0563], ["Si", 0.8335, 0.9998, 0.0568], ["Si", 0.6673, 0.1668, 0.0567], ["Si", 0.8335, 0.5001, 0.0564], ["Si", 0.0001, 0.833, 0.0564], ["Si", 0.999, 0.334, 0.0564], ["C", 0.1667, 0.5, 0.0708], ["C", 0.3333, 0.8333, 0.0708], ["C", 0.1667, 1.0, 0.0708], ["C", 0.3333, 0.3333, 0.0708], ["C", 0.5, 0.6667, 0.0708], ["C", 0.5, 0.1667, 0.0708], ["C", 0.6667, 0.5, 0.0708], ["C", 0.8333, 0.8333, 0.0708], ["C", 0.6667, 1.0, 0.0708], ["C", 0.8333, 0.3333, 0.0708], ["C", 0.0, 0.6667, 0.0708], ["C", 0.0, 0.1667, 0.0708], ["Si", 0.1667, 0.5, 0.1135], ["Si", 0.3333, 0.8333, 0.1135], ["Si", 0.1667, 1.0, 0.1135], ["Si", 0.3333, 0.3333, 0.1135], ["Si", 0.5, 0.6667, 0.1135], ["Si", 0.5, 0.1667, 0.1135], ["Si", 0.6667, 0.5, 0.1135], ["Si", 0.8333, 0.8333, 0.1135], ["Si", 0.6667, 1.0, 0.1135], ["Si", 0.8333, 0.3333, 0.1135], ["Si", 0.0, 0.6667, 0.1135], ["Si", 0.0, 0.1667, 0.1135], ["C", 0.1667, 0.6667, 0.1277], ["C", 0.3333, 0.0, 0.1277], ["C", 0.1667, 0.1667, 0.1277], ["C", 0.3333, 0.5, 0.1277], ["C", 0.5, 0.8333, 0.1277], ["C", 0.5, 0.3333, 0.1277], ["C", 0.6667, 0.6667, 0.1277], ["C", 0.8333, 0.0, 0.1277], ["C", 0.6667, 0.1667, 0.1277], ["C", 0.8333, 0.5, 0.1277], ["C", 0.0, 0.8333, 0.1277], ["C", 0.0, 0.3333, 0.1277], ["Si", 0.1667, 0.6667, 0.1703], ["Si", 0.3333, 0.0, 0.1703], ["Si", 0.1667, 0.1667, 0.1703], ["Si", 0.3333, 0.5, 0.1703], ["Si", 0.5, 0.8333, 0.1703], ["Si", 0.5, 0.3333, 0.1703], ["Si", 0.6667, 0.6667, 0.1703], ["Si", 0.8333, 0.0, 0.1703], ["Si", 0.6667, 0.1667, 0.1703], ["Si", 0.8333, 0.5, 0.1703], ["Si", 0.0, 0.8333, 0.1703], ["Si", 0.0, 0.3333, 0.1703], ["C", 1.0, 0.5, 0.1844], ["C", 0.1667, 0.8333, 0.1844], ["C", 0.0, 0.0, 0.1844], ["C", 0.1667, 0.3333, 0.1844], ["C", 0.3333, 0.6667, 0.1844], ["C", 0.3333, 0.1667, 0.1844], ["C", 0.5, 0.5, 0.1844], ["C", 0.6667, 0.8333, 0.1844], ["C", 0.5, 1.0, 0.1844], ["C", 0.6667, 0.3333, 0.1844], ["C", 0.8333, 0.6667, 0.1844], ["C", 0.8333, 0.1667, 0.1844], ["Si", 1.0, 0.5, 0.227], ["Si", 0.1667, 0.8333, 0.227], ["Si", 0.0, 0.0, 0.227], ["Si", 0.1667, 0.3333, 0.227], ["Si", 0.3333, 0.6667, 0.227], ["Si", 0.3333, 0.1667, 0.227], ["Si", 0.5, 0.5, 0.227], ["Si", 0.6667, 0.8333, 0.227], ["Si", 0.5, 1.0, 0.227], ["Si", 0.6667, 0.3333, 0.227], ["Si", 0.8333, 0.6667, 0.227], ["Si", 0.8333, 0.1667, 0.227], ["C", 0.1667, 0.6667, 0.2413], ["C", 0.3333, 0.0, 0.2413], ["C", 0.1667, 0.1667, 0.2413], ["C", 0.3333, 0.5, 0.2413], ["C", 0.5, 0.8333, 0.2413], ["C", 0.5, 0.3333, 0.2413], ["C", 0.6667, 0.6667, 0.2413], ["C", 0.8333, 0.0, 0.2413], ["C", 0.6667, 0.1667, 0.2413], ["C", 0.8333, 0.5, 0.2413], ["C", 0.0, 0.8333, 0.2413], ["C", 0.0, 0.3333, 0.2413], ["H", 0.1667, 0.6667, 0.2654], ["H", 0.3333, 0.0, 0.2654], ["H", 0.1667, 0.1667, 0.2654], ["H", 0.3333, 0.5, 0.2654], ["H", 0.5, 0.8333, 0.2654], ["H", 0.5, 0.3333, 0.2654], ["H", 0.6667, 0.6667, 0.2654], ["H", 0.8333, 0.0, 0.2654], ["H", 0.6667, 0.1667, 0.2654], ["H", 0.8333, 0.5, 0.2654], ["H", 0.0, 0.8333, 0.2654], ["H", 0.0, 0.3333, 0.2654], ["O", 0.8582, 0.1845, 0.6562], ["O", 0.6388, 0.5043, 0.9051], ["Zr", 0.3056, 0.2371, 0.748], ["O", 0.787, 0.702, 0.8568], ["Zr", 0.1684, 0.6519, 0.9285], ["O", 0.1187, 0.1163, 0.8222], ["O", 0.1464, 0.3282, 0.8574], ["Zr", 0.2985, 0.8981, 0.7469], ["O", 0.6713, 0.3273, 0.6565], ["O", 0.4047, 0.7109, 0.7954], ["Zr", 0.408, 0.9066, 0.872], ["O", 0.9418, 0.9658, 0.7107], ["O", 0.9777, 0.9567, 0.8835], ["O", 0.1686, 0.3234, 0.6562], ["Zr", 0.286, 0.5414, 0.8709], ["O", 0.5199, 0.6752, 0.7063], ["O", 0.7975, 0.1084, 0.9023], ["O", 0.8366, 0.5223, 0.7808], ["O", 0.2929, 0.1459, 0.9089], ["Dy", 0.7147, 0.7941, 0.7359], ["Zr", 0.7296, 0.1271, 0.7475], ["O", 0.5767, 0.8816, 0.8532], ["O", 0.3699, 0.4542, 0.9022], ["O", 0.7262, 0.8346, 0.9048], ["Zr", 0.3153, 0.0942, 0.8158], ["O", 0.8113, 0.3505, 0.9127], ["Zr", 0.781, 0.3524, 0.8109], ["O", 0.0832, 0.1929, 0.9124], ["O", 0.3467, 0.4573, 0.7503], ["Zr", 0.1656, 0.6642, 0.6865], ["O", 0.187, 0.8381, 0.9623], ["O", 0.3346, 0.683, 0.6553], ["O", 0.6611, 0.4613, 0.8238], ["O", 0.352, 0.0866, 0.7235], ["Zr", 0.5303, 0.8521, 0.684], ["O", 0.9197, 0.7945, 0.7685], ["Zr", 0.5548, 0.4459, 0.862], ["O", 0.233, 0.8463, 0.9043], ["O", 0.6466, 0.1742, 0.7888], ["Zr", 0.4264, 0.5321, 0.7921], ["O", 0.4851, 0.496, 0.6547], ["O", 0.7962, 0.9946, 0.7684], ["O", 0.0014, 0.9985, 0.9632], ["Zr", 0.7761, 0.9126, 0.86], ["O", 0.5057, 0.0582, 0.9069], ["Dy", 0.1093, 0.4093, 0.7454], ["O", 0.0977, 0.7942, 0.7146], ["O", 0.9187, 0.2389, 0.7151], ["Zr", 0.483, 0.2023, 0.6886], ["O", 0.8291, 0.1444, 0.9624], ["Zr", 0.6882, 0.1647, 0.9336], ["O", 0.3935, 0.2948, 0.7904], ["Zr", 0.0116, 0.1523, 0.6863], ["O", 0.3802, 0.7121, 0.9027], ["O", 0.8375, 0.6753, 0.6538], ["O", 0.9619, 0.5069, 0.712], ["Zr", 0.3716, 0.471, 0.6925], ["O", 0.3296, 0.1697, 0.9649], ["O", 0.0071, 0.7026, 0.8265], ["Dy", 0.5366, 0.9417, 0.8043], ["O", 0.2017, 0.0297, 0.7714], ["O", 0.4735, 0.4838, 0.9623], ["Zr", 0.1826, 0.6628, 0.8065], ["O", 0.3824, 0.2517, 0.8532], ["O", 0.8119, 0.6742, 0.7141], ["O", 0.5069, 0.9679, 0.7548], ["O", 0.1417, 0.8152, 0.6558], ["O", 0.4649, 0.3554, 0.711], ["Zr", 0.8876, 0.0085, 0.9283], ["Zr", 0.801, 0.6708, 0.8087], ["O", 0.8746, 0.1333, 0.8443], ["O", 0.1369, 0.6616, 0.7608], ["O", 0.0052, 0.9999, 0.654], ["O", 0.2653, 0.708, 0.85], ["O", 0.8533, 0.8881, 0.818], ["O", 0.6809, 0.9695, 0.7135], ["O", 0.4514, 0.5426, 0.8426], ["Zr", 0.1692, 0.1493, 0.872], ["O", 0.0045, 0.5279, 0.961], ["Dy", 0.5355, 0.6708, 0.9296], ["O", 0.6688, 0.2358, 0.7133], ["Zr", 0.2807, 0.3035, 0.9356], ["O", 0.9714, 0.654, 0.9056], ["O", 0.3441, 0.1689, 0.6553], ["Zr", 0.3307, 0.0131, 0.9348], ["O", 0.2974, 0.8869, 0.7966], ["O", 0.6687, 0.8442, 0.6539], ["O", 0.0007, 0.5004, 0.6547], ["O", 0.9118, 0.299, 0.7787], ["Zr", 0.9329, 0.6333, 0.7428], ["Zr", 0.9056, 0.308, 0.8748], ["O", 0.3457, 0.8186, 0.7078], ["O", 0.1972, 0.9668, 0.8547], ["Zr", 0.9903, 0.998, 0.7826], ["Zr", 0.0089, 0.7831, 0.8684], ["O", 0.678, 0.3305, 0.9622], ["O", 0.4612, 0.0461, 0.8381], ["O", 0.2111, 0.5188, 0.7034], ["O", 0.0986, 0.2116, 0.7695], ["O", 0.3248, 0.6621, 0.961], ["O", 0.1863, 0.259, 0.712], ["O", 0.1629, 0.335, 0.9652], ["O", 0.5013, 0.0252, 0.9634], ["O", 0.8159, 0.6584, 0.9633], ["Zr", 0.8393, 0.3362, 0.6843], ["Zr", 0.797, 0.5203, 0.9308], ["O", 0.1026, 0.4905, 0.8975], ["O", 0.7382, 0.306, 0.856], ["O", 0.9885, 0.4272, 0.8322], ["O", 0.5067, 0.0112, 0.6574], ["Zr", 0.9658, 0.8225, 0.6837], ["Zr", 0.0452, 0.2752, 0.8135], ["O", 0.1987, 0.4713, 0.7986], ["O", 0.6785, 0.8461, 0.9621], ["O", 0.6342, 0.6562, 0.7805]]}, "structure_after_r2scan": {"lattice_angstrom": [[9.228, 5.328, 0.0], [-9.228, 5.328, 0.0], [0.0, 0.0, 44.359]], "sites_fractional": [["Si", 0.0005, 0.4994, 0.6172], ["Si", 0.1622, 0.8298, 0.6184], ["Si", 0.0018, 0.9991, 0.6164], ["Si", 0.168, 0.3319, 0.6189], ["Si", 0.3338, 0.6686, 0.6178], ["Si", 0.3342, 0.1659, 0.6184], ["Si", 0.498, 0.4997, 0.6184], ["Si", 0.6672, 0.8334, 0.6174], ["Si", 0.5005, 0.0009, 0.6197], ["Si", 0.6671, 0.333, 0.6184], ["Si", 0.8315, 0.6664, 0.6172], ["Si", 0.8372, 0.1676, 0.6181], ["C", 0.1662, 0.6663, 0.6038], ["C", 0.3322, 0.9977, 0.605], ["C", 0.1685, 0.1668, 0.6038], ["C", 0.332, 0.5003, 0.6042], ["C", 0.5003, 0.8351, 0.604], ["C", 0.5011, 0.3333, 0.6044], ["C", 0.665, 0.6656, 0.6037], ["C", 0.8351, 0.001, 0.6038], ["C", 0.6682, 0.1664, 0.6048], ["C", 0.8329, 0.499, 0.6041], ["C", 0.9995, 0.8325, 0.603], ["C", 0.0019, 0.3333, 0.6039], ["Si", 0.1666, 0.6666, 0.5611], ["Si", 0.333, 0.9991, 0.5617], ["Si", 0.1673, 0.1669, 0.5612], ["Si", 0.3327, 0.4999, 0.5614], ["Si", 0.4998, 0.8338, 0.5614], ["Si", 0.5004, 0.3334, 0.5615], ["Si", 0.666, 0.6662, 0.5612], ["Si", 0.8335, 0.0003, 0.5611], ["Si", 0.6668, 0.1663, 0.5616], ["Si", 0.8328, 0.4995, 0.5612], ["Si", 0.0001, 0.8332, 0.5608], ["Si", 0.0005, 0.3333, 0.5612], ["C", 0.1667, 0.5, 0.5469], ["C", 0.3333, 0.8333, 0.5469], ["C", 0.1667, 1.0, 0.5469], ["C", 0.3333, 0.3333, 0.5469], ["C", 0.5, 0.6667, 0.5469], ["C", 0.5, 0.1667, 0.5469], ["C", 0.6667, 0.5, 0.5469], ["C", 0.8333, 0.8333, 0.5469], ["C", 0.6667, 1.0, 0.5469], ["C", 0.8333, 0.3333, 0.5469], ["C", 0.0, 0.6667, 0.5469], ["C", 0.0, 0.1667, 0.5469], ["Si", 0.1667, 0.5, 0.5043], ["Si", 0.3333, 0.8333, 0.5043], ["Si", 0.1667, 1.0, 0.5043], ["Si", 0.3333, 0.3333, 0.5043], ["Si", 0.5, 0.6667, 0.5043], ["Si", 0.5, 0.1667, 0.5043], ["Si", 0.6667, 0.5, 0.5043], ["Si", 0.8333, 0.8333, 0.5043], ["Si", 0.6667, 1.0, 0.5043], ["Si", 0.8333, 0.3333, 0.5043], ["Si", 0.0, 0.6667, 0.5043], ["Si", 0.0, 0.1667, 0.5043], ["C", 0.1667, 0.6667, 0.49], ["C", 0.3333, 0.0, 0.49], ["C", 0.1667, 0.1667, 0.49], ["C", 0.3333, 0.5, 0.49], ["C", 0.5, 0.8333, 0.49], ["C", 0.5, 0.3333, 0.49], ["C", 0.6667, 0.6667, 0.49], ["C", 0.8333, 0.0, 0.49], ["C", 0.6667, 0.1667, 0.49], ["C", 0.8333, 0.5, 0.49], ["C", 0.0, 0.8333, 0.49], ["C", 0.0, 0.3333, 0.49], ["Si", 0.1667, 0.6667, 0.4475], ["Si", 0.3333, 0.0, 0.4475], ["Si", 0.1667, 0.1667, 0.4475], ["Si", 0.3333, 0.5, 0.4475], ["Si", 0.5, 0.8333, 0.4475], ["Si", 0.5, 0.3333, 0.4475], ["Si", 0.6667, 0.6667, 0.4475], ["Si", 0.8333, 0.0, 0.4475], ["Si", 0.6667, 0.1667, 0.4475], ["Si", 0.8333, 0.5, 0.4475], ["Si", 0.0, 0.8333, 0.4475], ["Si", 0.0, 0.3333, 0.4475], ["C", 1.0, 0.5, 0.4334], ["C", 0.1667, 0.8333, 0.4334], ["C", 0.0, 0.0, 0.4334], ["C", 0.1667, 0.3333, 0.4334], ["C", 0.3333, 0.6667, 0.4334], ["C", 0.3333, 0.1667, 0.4334], ["C", 0.5, 0.5, 0.4334], ["C", 0.6667, 0.8333, 0.4334], ["C", 0.5, 1.0, 0.4334], ["C", 0.6667, 0.3333, 0.4334], ["C", 0.8333, 0.6667, 0.4334], ["C", 0.8333, 0.1667, 0.4334], ["Si", 1.0, 0.5, 0.3907], ["Si", 0.1667, 0.8333, 0.3907], ["Si", 0.0, 0.0, 0.3907], ["Si", 0.1667, 0.3333, 0.3907], ["Si", 0.3333, 0.6667, 0.3907], ["Si", 0.3333, 0.1667, 0.3907], ["Si", 0.5, 0.5, 0.3907], ["Si", 0.6667, 0.8333, 0.3907], ["Si", 0.5, 1.0, 0.3907], ["Si", 0.6667, 0.3333, 0.3907], ["Si", 0.8333, 0.6667, 0.3907], ["Si", 0.8333, 0.1667, 0.3907], ["C", 0.1667, 0.6667, 0.3765], ["C", 0.3333, 0.0, 0.3765], ["C", 0.1667, 0.1667, 0.3765], ["C", 0.3333, 0.5, 0.3765], ["C", 0.5, 0.8333, 0.3765], ["C", 0.5, 0.3333, 0.3765], ["C", 0.6667, 0.6667, 0.3765], ["C", 0.8333, 0.0, 0.3765], ["C", 0.6667, 0.1667, 0.3765], ["C", 0.8333, 0.5, 0.3765], ["C", 0.0, 0.8333, 0.3765], ["C", 0.0, 0.3333, 0.3765], ["H", 0.1667, 0.6667, 0.3524], ["H", 0.3333, 0.0, 0.3524], ["H", 0.1667, 0.1667, 0.3524], ["H", 0.3333, 0.5, 0.3524], ["H", 0.5, 0.8333, 0.3524], ["H", 0.5, 0.3333, 0.3524], ["H", 0.6667, 0.6667, 0.3524], ["H", 0.8333, 0.0, 0.3524], ["H", 0.6667, 0.1667, 0.3524], ["H", 0.8333, 0.5, 0.3524], ["H", 0.0, 0.8333, 0.3524], ["H", 0.0, 0.3333, 0.3524], ["Si", 1.0, 0.5044, 0.9982], ["Si", 0.168, 0.8323, 0.9994], ["Si", 0.001, 0.9991, 1.0], ["Si", 0.1645, 0.3342, 0.0012], ["Si", 0.3315, 0.6654, 0.9985], ["Si", 0.3324, 0.1675, 0.002], ["Si", 0.4948, 0.4966, 0.9992], ["Si", 0.6687, 0.836, 0.9989], ["Si", 0.4999, 0.0029, 0.0004], ["Si", 0.6685, 0.3329, 0.9997], ["Si", 0.8292, 0.6659, 0.9996], ["Si", 0.8346, 0.1628, 1.0], ["C", 0.167, 0.6666, 0.0136], ["C", 0.3323, 1.0, 0.0144], ["C", 0.1656, 0.1669, 0.0148], ["C", 0.3322, 0.5009, 0.0142], ["C", 0.4993, 0.834, 0.0126], ["C", 0.5016, 0.3337, 0.0138], ["C", 0.6627, 0.6658, 0.0133], ["C", 0.8348, 0.999, 0.0144], ["C", 0.6686, 0.1667, 0.0139], ["C", 0.833, 0.5006, 0.0135], ["C", 0.0001, 0.8316, 0.0131], ["C", 0.9972, 0.3349, 0.0131], ["Si", 0.1666, 0.6663, 0.0563], ["Si", 0.3328, 0.9995, 0.0569], ["Si", 0.1661, 0.1664, 0.057], ["Si", 0.3334, 0.5007, 0.0566], ["Si", 0.4997, 0.8331, 0.0561], ["Si", 0.5008, 0.3339, 0.0567], ["Si", 0.6655, 0.6663, 0.0562], ["Si", 0.8335, 0.9996, 0.0567], ["Si", 0.6672, 0.1667, 0.0567], ["Si", 0.8334, 0.5, 0.0564], ["Si", 0.0, 0.8327, 0.0563], ["Si", 0.9991, 0.3339, 0.0563], ["C", 0.1667, 0.5, 0.0708], ["C", 0.3333, 0.8333, 0.0708], ["C", 0.1667, 1.0, 0.0708], ["C", 0.3333, 0.3333, 0.0708], ["C", 0.5, 0.6667, 0.0708], ["C", 0.5, 0.1667, 0.0708], ["C", 0.6667, 0.5, 0.0708], ["C", 0.8333, 0.8333, 0.0708], ["C", 0.6667, 1.0, 0.0708], ["C", 0.8333, 0.3333, 0.0708], ["C", 0.0, 0.6667, 0.0708], ["C", 0.0, 0.1667, 0.0708], ["Si", 0.1667, 0.5, 0.1135], ["Si", 0.3333, 0.8333, 0.1135], ["Si", 0.1667, 1.0, 0.1135], ["Si", 0.3333, 0.3333, 0.1135], ["Si", 0.5, 0.6667, 0.1135], ["Si", 0.5, 0.1667, 0.1135], ["Si", 0.6667, 0.5, 0.1135], ["Si", 0.8333, 0.8333, 0.1135], ["Si", 0.6667, 1.0, 0.1135], ["Si", 0.8333, 0.3333, 0.1135], ["Si", 0.0, 0.6667, 0.1135], ["Si", 0.0, 0.1667, 0.1135], ["C", 0.1667, 0.6667, 0.1277], ["C", 0.3333, 0.0, 0.1277], ["C", 0.1667, 0.1667, 0.1277], ["C", 0.3333, 0.5, 0.1277], ["C", 0.5, 0.8333, 0.1277], ["C", 0.5, 0.3333, 0.1277], ["C", 0.6667, 0.6667, 0.1277], ["C", 0.8333, 0.0, 0.1277], ["C", 0.6667, 0.1667, 0.1277], ["C", 0.8333, 0.5, 0.1277], ["C", 0.0, 0.8333, 0.1277], ["C", 0.0, 0.3333, 0.1277], ["Si", 0.1667, 0.6667, 0.1703], ["Si", 0.3333, 0.0, 0.1703], ["Si", 0.1667, 0.1667, 0.1703], ["Si", 0.3333, 0.5, 0.1703], ["Si", 0.5, 0.8333, 0.1703], ["Si", 0.5, 0.3333, 0.1703], ["Si", 0.6667, 0.6667, 0.1703], ["Si", 0.8333, 0.0, 0.1703], ["Si", 0.6667, 0.1667, 0.1703], ["Si", 0.8333, 0.5, 0.1703], ["Si", 0.0, 0.8333, 0.1703], ["Si", 0.0, 0.3333, 0.1703], ["C", 1.0, 0.5, 0.1844], ["C", 0.1667, 0.8333, 0.1844], ["C", 0.0, 0.0, 0.1844], ["C", 0.1667, 0.3333, 0.1844], ["C", 0.3333, 0.6667, 0.1844], ["C", 0.3333, 0.1667, 0.1844], ["C", 0.5, 0.5, 0.1844], ["C", 0.6667, 0.8333, 0.1844], ["C", 0.5, 1.0, 0.1844], ["C", 0.6667, 0.3333, 0.1844], ["C", 0.8333, 0.6667, 0.1844], ["C", 0.8333, 0.1667, 0.1844], ["Si", 1.0, 0.5, 0.227], ["Si", 0.1667, 0.8333, 0.227], ["Si", 0.0, 0.0, 0.227], ["Si", 0.1667, 0.3333, 0.227], ["Si", 0.3333, 0.6667, 0.227], ["Si", 0.3333, 0.1667, 0.227], ["Si", 0.5, 0.5, 0.227], ["Si", 0.6667, 0.8333, 0.227], ["Si", 0.5, 1.0, 0.227], ["Si", 0.6667, 0.3333, 0.227], ["Si", 0.8333, 0.6667, 0.227], ["Si", 0.8333, 0.1667, 0.227], ["C", 0.1667, 0.6667, 0.2413], ["C", 0.3333, 0.0, 0.2413], ["C", 0.1667, 0.1667, 0.2413], ["C", 0.3333, 0.5, 0.2413], ["C", 0.5, 0.8333, 0.2413], ["C", 0.5, 0.3333, 0.2413], ["C", 0.6667, 0.6667, 0.2413], ["C", 0.8333, 0.0, 0.2413], ["C", 0.6667, 0.1667, 0.2413], ["C", 0.8333, 0.5, 0.2413], ["C", 0.0, 0.8333, 0.2413], ["C", 0.0, 0.3333, 0.2413], ["H", 0.1667, 0.6667, 0.2654], ["H", 0.3333, 0.0, 0.2654], ["H", 0.1667, 0.1667, 0.2654], ["H", 0.3333, 0.5, 0.2654], ["H", 0.5, 0.8333, 0.2654], ["H", 0.5, 0.3333, 0.2654], ["H", 0.6667, 0.6667, 0.2654], ["H", 0.8333, 0.0, 0.2654], ["H", 0.6667, 0.1667, 0.2654], ["H", 0.8333, 0.5, 0.2654], ["H", 0.0, 0.8333, 0.2654], ["H", 0.0, 0.3333, 0.2654], ["O", 0.8563, 0.1807, 0.656], ["O", 0.6415, 0.4982, 0.9048], ["Zr", 0.3056, 0.2322, 0.7477], ["O", 0.7902, 0.7018, 0.8569], ["Zr", 0.1697, 0.6499, 0.9288], ["O", 0.1195, 0.1149, 0.8214], ["O", 0.1507, 0.3284, 0.8569], ["Zr", 0.2969, 0.893, 0.7467], ["O", 0.6709, 0.3241, 0.6564], ["O", 0.4057, 0.707, 0.794], ["Zr", 0.4153, 0.9031, 0.8728], ["O", 0.9416, 0.9612, 0.7106], ["O", 0.9781, 0.9526, 0.8845], ["O", 0.1655, 0.319, 0.656], ["Zr", 0.2892, 0.5401, 0.8709], ["O", 0.5199, 0.6709, 0.7061], ["O", 0.7954, 0.1031, 0.9028], ["O", 0.8326, 0.5157, 0.7807], ["O", 0.2902, 0.1419, 0.9087], ["Dy", 0.7145, 0.7889, 0.7358], ["Zr", 0.7287, 0.1217, 0.7473], ["O", 0.5815, 0.8799, 0.8527], ["O", 0.3744, 0.4517, 0.9015], ["O", 0.7262, 0.8302, 0.9047], ["Zr", 0.3133, 0.0898, 0.8157], ["O", 0.8144, 0.3485, 0.9123], ["Zr", 0.7813, 0.3462, 0.8111], ["O", 0.083, 0.1931, 0.9116], ["O", 0.3477, 0.4527, 0.75], ["Zr", 0.1644, 0.6587, 0.6863], ["O", 0.1872, 0.8364, 0.962], ["O", 0.3333, 0.6815, 0.6551], ["O", 0.6666, 0.4578, 0.8259], ["O", 0.3489, 0.0798, 0.7229], ["Zr", 0.5292, 0.8481, 0.6839], ["O", 0.9198, 0.7892, 0.7681], ["Zr", 0.5507, 0.4415, 0.8626], ["O", 0.2376, 0.8438, 0.904], ["O", 0.6465, 0.1683, 0.7889], ["Zr", 0.4264, 0.529, 0.7917], ["O", 0.4838, 0.4935, 0.6547], ["O", 0.7961, 0.989, 0.7679], ["O", 0.002, 0.998, 0.9631], ["Zr", 0.7786, 0.9069, 0.8599], ["O", 0.5065, 0.0581, 0.9069], ["Dy", 0.1092, 0.4045, 0.7453], ["O", 0.096, 0.7873, 0.7144], ["O", 0.9192, 0.2353, 0.7149], ["Zr", 0.4816, 0.1953, 0.6882], ["O", 0.8289, 0.1437, 0.9625], ["Zr", 0.6893, 0.1639, 0.9337], ["O", 0.3949, 0.2896, 0.79], ["Zr", 0.0117, 0.1489, 0.686], ["O", 0.3852, 0.7111, 0.9023], ["O", 0.8355, 0.6733, 0.6537], ["O", 0.9622, 0.5007, 0.7123], ["Zr", 0.3728, 0.4664, 0.6925], ["O", 0.3292, 0.1678, 0.9646], ["O", 0.0072, 0.6959, 0.8267], ["Dy", 0.5332, 0.9369, 0.8043], ["O", 0.2011, 0.0245, 0.7712], ["O", 0.4732, 0.481, 0.9621], ["Zr", 0.18, 0.6571, 0.8066], ["O", 0.3806, 0.2477, 0.8529], ["O", 0.8112, 0.6689, 0.7141], ["O", 0.5058, 0.9653, 0.7546], ["O", 0.1399, 0.8107, 0.6557], ["O", 0.4647, 0.3489, 0.7109], ["Zr", 0.8886, 0.0058, 0.9281], ["Zr", 0.8021, 0.6656, 0.8087], ["O", 0.8846, 0.1278, 0.8452], ["O", 0.1345, 0.6544, 0.7609], ["O", 0.0046, 0.9965, 0.654], ["O", 0.2713, 0.7068, 0.8492], ["O", 0.8553, 0.8834, 0.8176], ["O", 0.6802, 0.9641, 0.7136], ["O", 0.4524, 0.5408, 0.8422], ["Zr", 0.1668, 0.1458, 0.8716], ["O", 0.0045, 0.5268, 0.9609], ["Dy", 0.5377, 0.6696, 0.9301], ["O", 0.6678, 0.2291, 0.7129], ["Zr", 0.2819, 0.3014, 0.9356], ["O", 0.9744, 0.6523, 0.906], ["O", 0.3439, 0.1666, 0.6552], ["Zr", 0.3304, 0.0112, 0.9348], ["O", 0.2962, 0.881, 0.7961], ["O", 0.6667, 0.8415, 0.6538], ["O", 0.9994, 0.4966, 0.6546], ["O", 0.9114, 0.2937, 0.7788], ["Zr", 0.9306, 0.6267, 0.7428], ["Zr", 0.9098, 0.3016, 0.8752], ["O", 0.3448, 0.8131, 0.7078], ["O", 0.1901, 0.9638, 0.8539], ["Zr", 0.989, 0.9927, 0.7822], ["Zr", 0.0098, 0.7795, 0.8687], ["O", 0.6799, 0.3296, 0.9621], ["O", 0.455, 0.0363, 0.8382], ["O", 0.2125, 0.515, 0.7032], ["O", 0.0986, 0.2075, 0.769], ["O", 0.326, 0.6611, 0.961], ["O", 0.1863, 0.2545, 0.7119], ["O", 0.1632, 0.3328, 0.9647], ["O", 0.5013, 0.0243, 0.9632], ["O", 0.8143, 0.6563, 0.963], ["Zr", 0.8387, 0.3324, 0.684], ["Zr", 0.7995, 0.5174, 0.9311], ["O", 0.107, 0.4911, 0.8974], ["O", 0.7396, 0.2866, 0.8553], ["O", 0.9897, 0.4233, 0.8321], ["O", 0.5051, 0.0072, 0.6573], ["Zr", 0.9651, 0.8181, 0.6834], ["Zr", 0.0468, 0.2717, 0.813], ["O", 0.1989, 0.4674, 0.7979], ["O", 0.6773, 0.8444, 0.962], ["O", 0.6352, 0.649, 0.7805]]}, "definitions": "The barrier for holes is the channel's valence edge less the insulator's, and that for electrons is the insulator's conduction edge less the channel's. By our own rule, the glass's valence edge passes over one filled level for every 20 anions, which in oxides usually puts it 0.2 to 0.7 eV under the highest, and with nitrogen can put it further. Its conduction edge passes over up to as many empty levels that are spread over fewer than ten atoms.", "run_times": ["r²SCAN and HSE06 on the channel's crystal in our DFT code (8 atoms): 8 s on 16 vCPUs (Intel Xeon).", "melt, quench and vibrations of the glass with PET-MAD, 6 runs (103 atoms): 957 to 1,817 s each on 4 vCPUs (AMD EPYC, Intel Xeon).", "r²SCAN relaxation of the glass in our DFT code, 6 runs (103 atoms): 109 to 394 s each on 16 vCPUs (AMD EPYC, Intel Xeon).", "levels of the glass in our DFT code, once with HSE06 and twice with dielectric-dependent PBE0, 6 runs (103 atoms): 258 to 409 s each on 16 vCPUs (AMD EPYC, Intel Xeon).", "melt and quench of the insulator on the channel with PET-MAD, 10 runs (283 atoms): 1,146 to 1,542 s each on 16 vCPUs (AMD EPYC).", "r²SCAN relaxation of the stack in our DFT code, 10 runs (379 atoms): 193 to 1,032 s each on 16 vCPUs (AMD EPYC, Intel Xeon)."]}